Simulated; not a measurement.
{"formula": "TiAgB", "space_group": "R3m", "property": "orbital make-up of the electronic states", "method": {"name": "r²SCAN, with Löwdin's projections of the states", "program": "our DFT code", "known_error": "In our tests on 61 crystals, our DFT code and VASP agreed within 0.05 eV on a centre and 1 point on a share nine times in ten, but another choice of orbitals often changes a share by 10 to 60% of itself, and typically moves a centre by 0.1 eV, or by 0.3 for an early metal's d and 0.7 for a metal's p."}, "notes": ["Our DFT code projects the states on free atoms' orbitals, made orthogonal by Löwdin's method, and our own script averages over energy, so counts and shares are approximate.", "A shell's centre is the mean energy of the middle 80% of its filled states, over all its element's atoms, and its marks are the means around their 10% and 90% points. Its count includes its share of the bonds, so a formally empty shell has one too.", "Energies are from the Fermi level, and states are counted down to −12 eV, or −17 for Ti 3d and B 2p. A shell may have gaps between its marks, so its centre is a mean and needn't be a level. Weight in a distant band can pull a mark far out, and the centre too.", "Densities of states are of both spins, and are converged to about 5%, except beside narrow peaks and in dips. Those at the Fermi level are averaged over about 0.1 eV, so beside a steep edge they take in its tail.", "The rest of the states lies in shells that aren't named, such as most elements' outer s, or in no orbital, as between the atoms. Most metals' empty p shells aren't projected on, so their neighbours' counts and shares take in part of that weight."], "values": {"filled_shells": {"Ti 3d": {"electrons_per_atom": 2.9, "centre_eV": -2.04, "lower_mark_eV": -6.2, "upper_mark_eV": -0.2}, "Ag 4d": {"electrons_per_atom": 9.8, "centre_eV": -4.79, "lower_mark_eV": -5.9, "upper_mark_eV": -3.7}, "B 2p": {"electrons_per_atom": 2.6, "centre_eV": -5.0, "lower_mark_eV": -9.7, "upper_mark_eV": -2.1}}, "states_at_the_fermi_level_per_eV_per_atom": 0.45, "mean_states_per_eV_per_atom_in_ranges_from_the_fermi_level": {"−1.5 to 0 eV": 0.5, "−0.3 to 0 eV": 0.61, "0 to 0.3 eV": 0.41, "0 to 1.5 eV": 0.53}, "shares_at_the_fermi_level_percent": {"Ti 3d": 71, "Ag 4d": 5, "B 2p": 3, "the rest": 21}, "states_at_the_fermi_level_per_eV_per_atom_of_its_element": {"Ti 3d": 0.94, "Ag 4d": 0.069, "B 2p": 0.045}}, "structure": {"cell": {"a": 3.009, "c": 30.168}, "sites": [["Ti", "3a", 0, 0, 0], ["Ti", "3a", 0, 0, 0.103], ["Ag", "3a", 0, 0, 0.2573], ["Ag", "3a", 0, 0, 0.5126], ["B", "3a", 0, 0, 0.3848], ["B", "3a", 0, 0, 0.7182]], "relaxed_in": "r²SCAN", "starting_structure": "a calculated one from the Alexandria database"}, "ground_state": {"method": "r²SCAN", "program": "our DFT code", "energy_above_hull_meV_per_atom": 81, "magnetic_order": "none"}, "notes_on_the_results": {"notes": ["Within 1.5 eV of the Fermi level the density of states, per eV and atom and averaged over about 0.1 eV, is highest (0.74) at +0.55 eV. Within 1.5 eV of the Fermi level it is lowest (0.34) at the lower end of that range."]}, "run_times": {"this_property": ["Our DFT code, r²SCAN single point with density of states (6 atoms, 14×14×14 k-mesh, 25×25×25 k-mesh for the density of states): 41 s on 16 vCPUs (AMD EPYC)."]}}